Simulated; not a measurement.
{"property": "capture of carriers at a defect's level", "host": "wurtzite AlN", "formula": "AlN", "space_group": "P6_3mc", "defect": "K on a site of Al", "symbol": "K_Al", "level": "(+2/+1)", "series": ["Capture at the levels of K_Al in wurtzite AlN", "Capture at the (+2/+1) level of K_Al in wurtzite AlN, alone and with a neighbouring defect", "Capture at the (+2/+1) level of defects on a site of Al in wurtzite AlN", "Capture at the (+2/+1) level of K on a cation's site, in several hosts"], "method": "Every value is calculated by DFT, and not measured, in our plane-wave PAW DFT code. Each is under its method's name: the screened hybrid HSE06; DD-r²SCAN, which is r²SCAN with a share of 1/ε∞ = 0.236 of unscreened exact exchange; the middle-range hybrid HISS; or plain r²SCAN, whose gap is too narrow. The cell has 160 sites, on r²SCAN's lattice, with one mean-value k-point and smooth cutoffs centred on 480 eV (HSE06 and HISS) and 510 eV (DD-r²SCAN and r²SCAN). Each charge's start came from a search of many sites, shapes and spins in r²SCAN and HSE06. HSE06 relaxed those starts. To find two states that a downhill path joins, one charge's structure is then given the other charge and relaxed. Each method relaxed both states at those spins, and followed each along the line through the minima, with closed shells kept unpolarised. Lower electronic states were searched for at both minima's structures, and not at the other points. The points take a looser SCF tolerance than the default, which moved a test's energy by under 0.2 meV. Where the carrier leaves its orbital on the defect, the difference of the two curves is extended as a straight line. Levels have Kumagai and Oba's correction (Phys. Rev. B 89, 195205), and count from that method's own band edges. The ions beyond the cell are added, as a second vibration that a point charge displaces, to the relaxation energies, Huang–Rhys factors, light, barriers and cross-sections. Cross-sections follow Alkauskas, Yan and Van de Walle (Phys. Rev. B 90, 075202), on each method's anharmonic curves. All take HSE06's electron–phonon coupling with the bands within 26 meV of the edge, uncorrected for the cell's charge, and a point charge's Sommerfeld factor at HSE06's harmonic mean mass. That analysis is by our own code. There is no spin–orbit coupling, dispersion term, vibrational entropy or narrowing of the gap by vibrations.", "lab_check": {"result": "This kind missed most of the marks that were set before it was compared with measurements. Only its levels passed. The figures are HSE06's, mostly for Si, Ge and GaN, and no gate oxide or silicon nitride was checked.", "levels": "Passed in HSE06 and DD-r²SCAN, and missed in the other two. 55 of 57 were found, and missed by 0.13 eV on average (10% of the gap), and by up to 0.67. DD-r²SCAN's missed by 0.13, HISS's by 0.18 and r²SCAN's by 0.28. Differences within a host missed by 0.14 eV, which is 90% of their mean size, though those over 0.2 eV had the right sign in 93% of pairs. The only three in oxides (Ga₂O₃ and ZnO) were all about 0.4 eV too shallow (34 to 71% of their depth). HSE06's gaps of GaN and AlN are 8% too narrow, and the other hybrids' 5 to 16% too wide. Oxides' gaps may be further off.", "relaxation_energies": "Missed. 20 were too large by 0.17 eV on average (53% of the measured mean), as an offset and not a factor, and the other hybrids' were larger still. In GaN about 0.07 eV of that comes from how the measured ones are defined. Changes within a host were good to 28%, and those over 0.1 eV had the right sign in 96% of pairs. Ten phonon energies were 37% too low, largely as they leave out the ions beyond the cell.", "light": "Missed. All 16 energies were too low, by 0.45 eV on average (17%; DD-r²SCAN's missed by 12% and HISS's by 11%) and by up to 1.3 in ZnO, though changes over 0.2 eV within a host all had the right sign. Ten widths in GaN were within 11% on average, but their order was unreliable.", "cross_sections": "Missed badly. 30 of 44 got a value. The 16 that release under three times their relaxation energy were off by a median factor of 10, and by up to 10⁵. The other 14 were off by a median factor of about 6,000, and by up to 10¹⁰ or more, nearly all too low, as were all 7 at attractive centres.", "barriers": "Missed. The cross-sections' own had a value for only 11, which missed by 0.02 eV on average, or as much as their size. Of the 16 classical barriers on the curves, 8 were under 0.1 eV, and the rest were 0.12 to 2.3 eV. So a high barrier or a small cross-section here doesn't show that the real capture is slow."}, "known_error": "A random sample, of 69 levels of 25 defects, was repeated in HSE06 in a cell about twice as large, at one k-point. In gaps over 2 eV the levels moved by 0.3% of the gap on average, the relaxation energies by 1.5% of their mean and the barriers by 5% of theirs. In narrower gaps those were 1.3%, 7% and 27%, the last mostly in a few cases. Cross-sections typically moved under twofold, but at worst by over 10⁵ (in Ge). By the later, fuller set of those repeats, about one in nine distances between the minima, and one in seven Huang–Rhys factors, moved by 10% or more. Searching 26 crossings in all coordinates changed their barriers by about 20% of their mean, and lowered 5 by over 0.1 eV. In a small cell, VASP's HSE06 repeated 172 sums of the two relaxation energies to 0.3% of their mean in the wider gaps, and to 0.5% in the narrower. In one more it ended in another electronic state, and was 55% higher. A barrier that rests on an extended curve is rough. Searching 47 defects again, with three times the random moves, found a state that was over 0.1 eV lower at 5 of their 154 stable charges (3%), all in oxides.", "definitions": "Q is the mass-weighted distance along the straight line from the higher charge's minimum (x = 0) to the lower's (x = 1). A charge's relaxation energy is its energy at the other's structure above its own minimum. Its phonon energy is from the cell's curvature along Q about that minimum, and its Huang–Rhys factor counts the phonons in its relaxation. A barrier on the curves is the least classical energy at which the two states meet, with the carrier at its band's edge. Tunnelling or a crossing off the line can make a real activation energy far lower, and a repulsive centre's field adds to it. Marcus's is (released − λ)²/4λ, for the mean relaxation energy λ, where the two are within twofold. A capture is inverted if it releases more than the final charge's relaxation energy. Light's energies are vertical ones, between the level and that band's edge. They're given where they lie in the gap and both charges keep the carrier on the defect, and don't show that it glows. A width is at half height, for a Gaussian. It takes one vibration along the line for all those in the cell, and so is narrower than they would give wherever soft and stiff ones both take part. A cross-section is for direct capture by many phonons alone, into one final structure, and is the coefficient over √(3kT/m), with the density-of-states mass. It leaves out capture through excited or hydrogen-like states, other vibrations, Auger capture and light, so a real one can be far larger. The carrier is taken to be in its band, though many oxides trap holes by themselves. A host's atom between the sites, with an empty site beside it, has sometimes just swung aside by about 1 Å, with its bonds whole. A small v is a vacancy.", "notes_with_values_in_HSE06_unless_they_name_another_method": ["Some of these results are doubtful; see the notes after them."], "band_gap_eV": {"HSE06": 5.59, "DD-r²SCAN": 6.65, "HISS": 6.62, "r²SCAN": 4.91}, "level_above_valence_band_eV": {"HSE06": 0.62, "DD-r²SCAN": 1.18, "HISS": 1.08, "r²SCAN": 0.16}, "distance_between_the_minima_u½Å": {"HSE06": 1.21, "DD-r²SCAN": 1.24, "HISS": 1.24, "r²SCAN": 1.08}, "longest_move_of_an_atom_Å": {"HSE06": 0.1, "DD-r²SCAN": 0.1, "HISS": 0.1, "r²SCAN": 0.09}, "part_of_each_relaxation_energy_from_ions_beyond_the_cell_eV": 0.2, "states": [{"charge": 2, "net_spin_μB": 0, "structure_in_HSE06": "One K lies on a 4-fold site of Al, with 5 N at 2.33 to 2.98 Å.", "relaxation_energy_eV": {"HSE06": 0.76, "DD-r²SCAN": 0.84, "HISS": 0.89, "r²SCAN": 0.61}, "phonon_energy_meV": {"HSE06": 56, "DD-r²SCAN": 58, "HISS": 60, "r²SCAN": 55}, "Huang_Rhys_factor": {"HSE06": 12.0, "DD-r²SCAN": 13.0, "HISS": 13.0, "r²SCAN": 9.2}}, {"charge": 1, "net_spin_μB": 1, "structure_in_HSE06": "One K lies on a 4-fold site of Al, with 5 N at 2.32 to 2.91 Å.", "relaxation_energy_eV": {"HSE06": 0.71, "DD-r²SCAN": 0.86, "HISS": 0.91}, "phonon_energy_meV": {"HSE06": 60, "DD-r²SCAN": 63, "HISS": 64, "r²SCAN": 53}, "Huang_Rhys_factor": {"HSE06": 10.0, "DD-r²SCAN": 12.0, "HISS": 13.0, "r²SCAN": 6.9}}], "electron_capture": {"reaction": "K_Al(+2) + e⁻ → K_Al(+1)", "centre": "attractive", "energy_released_eV": {"HSE06": 4.97, "DD-r²SCAN": 5.47, "HISS": 5.53, "r²SCAN": 4.75}, "barrier_rests_on_an_extended_curve_in": "HSE06, DD-r²SCAN, HISS and r²SCAN", "barrier_on_the_curves_eV": {"HSE06": "over 2.5", "DD-r²SCAN": "over 2.5", "HISS": "over 2.5", "r²SCAN": "over 2.5"}, "Marcus's_barrier_eV": {"HSE06": "over 2.5", "DD-r²SCAN": "over 2.5", "HISS": "over 2.5", "r²SCAN": "over 2.5"}, "emitted_light_eV": {"HSE06": 4.27, "DD-r²SCAN": 4.61, "HISS": 4.62, "r²SCAN": 4.28}, "its_width_at_0_K_eV": {"DD-r²SCAN": 0.56, "HISS": 0.6}, "absorbed_light_that_frees_the_carrier_eV": {"DD-r²SCAN": 6.31, "HISS": 6.42}, "doubts_on_the_cross_section": "In HSE06 the capture releases over three times its relaxation energy, where one vibration gives far too little, and other routes usually take over. An attractive centre often captures much faster through its hydrogen-like states.", "direct_multiphonon_cross_section_at_300_K_cm²": {"HSE06": "under 1e-24", "DD-r²SCAN": "under 1e-24", "HISS": "under 1e-24", "r²SCAN": "under 1e-24"}, "in_HSE06": {"coupling_eV_per_u½Å": 0.0002, "coupling_taken_at": "K_Al(+1)", "Sommerfeld_factor_at_300_K": 22.0}}, "hole_capture": {"reaction": "K_Al(+1) + h⁺ → K_Al(+2)", "centre": "repulsive", "energy_released_eV": {"HSE06": 0.62, "DD-r²SCAN": 1.18, "HISS": 1.08, "r²SCAN": 0.16}, "barrier_on_the_curves_eV": {"HSE06": 0.01, "DD-r²SCAN": 0.04, "HISS": 0.01, "r²SCAN": 0.08}, "Marcus's_barrier_eV": {"HSE06": 0.0, "DD-r²SCAN": 0.03, "HISS": 0.01, "r²SCAN": 0.07}, "emitted_light_eV": {"DD-r²SCAN": 0.33, "HISS": 0.19}, "absorbed_light_that_frees_the_carrier_eV": {"HSE06": 1.33, "DD-r²SCAN": 2.04, "HISS": 2.0, "r²SCAN": 0.63}, "doubts_on_the_cross_section": "The coupling was taken at a minimum beyond the stretch over which the curves follow one orbital, so it may be another orbital's.", "direct_multiphonon_cross_section_at_300_K_cm²": {"HSE06": 5.2e-18, "DD-r²SCAN": 3.5e-18, "HISS": 5.4e-18, "r²SCAN": 3.3e-19}, "its_range_among_the_hybrids_in_decades": 0.2, "in_HSE06": {"coupling_eV_per_u½Å": 0.038, "coupling_taken_at": "K_Al(+2)", "Sommerfeld_factor_at_300_K": 0.0011, "coefficient_at_300_K_cm³_per_s": 4.9e-11, "cross_section_cm²": {"150 K": 7.1e-19, "450 K": 1.2e-17}, "its_activation_energy_near_300_K_eV": 0.06}}, "agreement_between_methods": {"the_level_lies": {"in the gap's lower half": "HSE06, DD-r²SCAN, HISS and r²SCAN"}, "the_lower_barrier_on_the_curves_is": {"the hole's": "HSE06, DD-r²SCAN, HISS and r²SCAN"}, "the_electron's_capture_is": {"inverted": "HSE06, DD-r²SCAN, HISS and r²SCAN"}, "the_hole's_capture_is": {"not inverted": "HSE06 and r²SCAN", "inverted": "DD-r²SCAN and HISS"}, "range_of_λ_among_the_hybrids_as_percent_of_its_mean": 20}, "atoms_in_HSE06": {"orbital_that_takes_the_carrier": "By Löwdin's projections at x = 0.5 and one k-point, which can make like atoms differ, it has 67% on N4 (mostly p), 6% on N9 (mostly p), 6% on N7 (mostly p) and 6% on N8 (mostly p), and 5% on the half of the atoms that is furthest from the defect.", "bonds_and_near_distances_that_change_most_Å_from_+2_to_+1": ["Al1–N4 1.905 → 1.824", "Al3–N4 1.905 → 1.824", "N4–Al2 1.904 → 1.824", "N5–K1 2.980 → 2.908", "Al4–N10 1.887 → 1.949", "N6–Al1 1.874 → 1.908"], "columns": "atom | place at x = 0, in Å from the defect's middle | move to x = 1, in Å | moments at x = 0 and 1, in μB | Bader charges likewise", "nearest_atoms": ["K1 | 0.00 0.00 0.00 | 0.00 0.00 -0.08 | 0.01 0.06 | 0.77 0.75", "N1 | 1.92 1.12 -0.71 | 0.01 0.01 -0.01 | -0.69 -0.69 | -1.75 -1.75", "N2 | -1.92 1.12 -0.71 | -0.01 0.01 0.00 | 0.69 0.69 | -1.75 -1.75", "N3 | 0.00 -2.22 -0.72 | 0.00 -0.01 0.00 | 0.69 0.69 | -1.75 -1.75", "N4 | 0.00 0.01 2.36 | 0.00 0.00 -0.04 | -0.66 0.01 | -1.79 -2.40", "N5 | 0.00 0.01 -2.98 | 0.00 0.00 -0.01 | 0.01 0.01 | -2.46 -2.46", "Al1 | 0.00 -1.88 2.61 | 0.00 0.09 -0.01 | -0.02 0.00 | 2.48 2.48", "Al2 | 1.63 0.95 2.61 | -0.08 -0.04 -0.01 | -0.02 0.00 | 2.48 2.48", "Al3 | -1.64 0.95 2.62 | 0.07 -0.04 -0.01 | -0.02 0.00 | 2.48 2.48", "N6 | 1.55 -2.68 1.92 | 0.00 0.00 0.01 | 0.00 0.00 | -2.48 -2.48", "N7 | 0.00 -1.81 4.47 | 0.00 -0.04 0.01 | -0.05 0.00 | -2.45 -2.48", "N8 | 1.57 0.91 4.47 | 0.03 0.02 0.01 | -0.05 0.00 | -2.45 -2.48", "N9 | -1.57 0.92 4.48 | -0.03 0.02 0.01 | -0.05 0.00 | -2.45 -2.48", "Al4 | 0.00 0.01 5.03 | 0.00 0.00 -0.10 | -0.01 0.00 | 2.49 2.49", "N10 | 0.00 0.01 6.92 | 0.00 0.00 -0.04 | 0.00 0.00 | -2.48 -2.47"]}, "curves_in_HSE06": {"columns": "x | Q in u½Å | the cell's energy in eV above its own minimum, of K_Al(+2) | of K_Al(+1). Brackets mark a point that the curve leaves out, as one charge's electrons are changing their state there or before it, and a dash one that wasn't obtained.", "points": ["-2.24 | -2.72 | 2.589 | (3.410)", "-1.62 | -1.97 | 1.391 | (2.154)", "-1.05 | -1.27 | 0.593 | (1.303)", "-0.50 | -0.61 | 0.137 | (0.788)", "0.00 | 0.00 | 0.000 | (0.506)", "0.25 | 0.30 | 0.035 | 0.320", "0.50 | 0.61 | 0.140 | 0.149", "0.75 | 0.91 | 0.316 | 0.038", "1.00 | 1.21 | 0.562 | 0.000", "1.48 | 1.80 | (1.209) | 0.151", "1.95 | 2.37 | (1.852) | 0.612", "2.42 | 2.94 | – | 1.411", "2.91 | 3.53 | – | 2.612"]}, "host_crystal": {"primitive_cell_Å": ["3.1071 0.0000 0.0000", "-1.5536 2.6908 0.0000", "0.0000 0.0000 4.9789"], "supercell_matrix": [[-4, 0, 0], [1, -2, 2], [2, 5, 0]], "nearest_image_Å": 12.4, "means_over_directions_in_r²SCAN": {"optical_permittivity": 4.24, "static_permittivity": 8.23, "mean_longitudinal_optical_phonon_meV": 113}, "masses_of_one_band_and_valley_in_HSE06": {"electron": {"density_of_states": 0.3, "harmonic_mean": 0.3}, "hole": {"density_of_states": 1.6, "harmonic_mean": 0.64}}}, "notes_on_the_results": {"notes_with_values_in_HSE06_unless_they_name_another_method": ["In the search for starts K_Al(+2) had another spin within 0.1 eV, so its spin is undecided.", "In r²SCAN the search's lowest K_Al(+2) had a net spin of 2 μB, but that method's values here are at HSE06's spin.", "K_Al(+2) has opposed moments, and may be a broken-symmetry stand-in for its true spin state.", "In the search for starts K_Al(+1) had another spin within 0.1 eV, so its spin is undecided.", "K_Al(+1) has opposed moments, and may be a broken-symmetry stand-in for its true spin state.", "In HSE06, DD-r²SCAN, HISS and r²SCAN K_Al(+1) changes its electronic state on the way to the conduction band, probably as its remaining hole hops to the carrier's atom. Its curve is extended from before that change."]}, "run_times": ["HSE06 relaxation and search for lower electronic states in our DFT code, 3 runs (160 atoms): 17 to 24 s each on one H100.", "HSE06 in our DFT code: both charges' relaxations, the points of both curves, and the searches for lower electronic states (160 atoms): 131 s on one H100.", "HSE06 relaxation of the perfect supercell, and band edges in the primitive cell, in our DFT code (160 atoms): 16 s on one H200.", "HSE06 electron–phonon couplings with the band edges in our DFT code (160 atoms): 94 s on one H100.", "DD-r²SCAN in our DFT code: both charges' relaxations, the points of both curves, and the searches for lower electronic states (160 atoms): 185 s on one H100.", "DD-r²SCAN relaxation of the perfect supercell, and band edges in the primitive cell, in our DFT code (160 atoms): 17 s on one H200.", "HISS in our DFT code: both charges' relaxations, the points of both curves, and the searches for lower electronic states (160 atoms): 195 s on one H100.", "HISS relaxation of the perfect supercell, and band edges in the primitive cell, in our DFT code (160 atoms): 34 s on one H200.", "r²SCAN in our DFT code: both charges' relaxations, the points of both curves, and the searches for lower electronic states (160 atoms): 812 s on 32 vCPUs (AMD EPYC 9755).", "r²SCAN relaxation of the perfect supercell, and band edges in the primitive cell, in our DFT code (160 atoms): 12 s on one H200."]}